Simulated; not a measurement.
{"formula": "Zr3Ni3Sb4", "space_group": "I-43d", "property": "Seebeck coefficient against doping and temperature", "of": {"carriers": "holes"}, "method": {"name": "Boltzmann equation at a constant relaxation time, on r²SCAN's bands with spin–orbit coupling", "program": "The DFT code and BoltzTraP2 26.3.1", "known_error": "In our tests on 18 doped crystals with gaps under 1 eV in r²SCAN, it missed 76 measured coefficients by 24 μV/K in the median, and nine in ten by under 100."}, "notes": ["BoltzTraP2 interpolated the bands from 77 k-points that symmetry leaves distinct, and misses further points near the edges by about 1 meV.", "In an intermetallic compound of a transition metal, HSE06 can make the gap far too wide.", "The undoped values hang on the gap, and the coefficient above all on the assumption that electrons and holes have the same relaxation time. At 300 K they hold only for a perfect crystal, since a real one's defects can outnumber so few carriers. At 300 K the coefficient can be tens of μV/K off, since the sums count no state over 18 kT from the Fermi level.", "Each mass is that of one parabolic band with as many holes and the same conductivity or Seebeck coefficient. Those are of the holes alone, and count the undoped crystal's own among them.", "While one sign of carrier conducts, the coefficient depends on how the relaxation time changes with energy, and not on its length. The second set of values has scattering in proportion to the density of states, which in doped crystals missed measurements by more, nearly always falling short, and sometimes had the wrong sign.", "Doping only moves the Fermi level in the static crystal's bands, which is crude at 10²¹ per cm³. Phonon drag and polarons are left out, and whether the crystal can be so doped or so heated isn't calculated."], "caution": "Some of these results are doubtful; see the notes after them.", "values": {"net_doping_per_cm3": [1e+18, 1e+19, 1e+20, 1e+21], "seebeck_coefficient_microvolt_per_K": {"300 K": [678, 480, 284, 110], "600 K": [-108, 448, 356, 165], "900 K": [-156, -81, 307, 189]}, "seebeck_coefficient_with_scattering_by_density_of_states_microvolt_per_K": {"300 K": [628, 432, 239, 65], "600 K": [-426, -110, 302, 129], "900 K": [-281, -289, -69, 157]}, "conductivity_over_relaxation_time_1e18_per_ohm_m_s": {"300 K": [0.019, 0.19, 1.9, 16], "600 K": [0.096, 0.16, 1.4, 13], "900 K": [0.82, 0.74, 1.3, 10]}, "undoped_seebeck_coefficient_microvolt_per_K": {"300 K": -381, "600 K": -226, "900 K": -164}, "undoped_seebeck_coefficient_with_scattering_by_density_of_states_microvolt_per_K": {"300 K": -820, "600 K": -419, "900 K": -280}, "undoped_conductivity_over_relaxation_time_1e18_per_ohm_m_s": {"300 K": 0.00035, "600 K": 0.11, "900 K": 0.83}, "undoped_carriers_of_each_sign_per_cm3": {"300 K": 4600000000000000.0, "600 K": 1.7e+18, "900 K": 1.7e+19}, "fermi_level_below_the_valence_band_top_eV": {"300 K": [-0.15, -0.09, -0.02, 0.06], "600 K": [-0.3, -0.23, -0.11, 0.03], "900 K": [-0.35, -0.33, -0.21, -0.01]}, "conductivity_mass_in_electron_masses": {"300 K": [1.5, 1.5, 1.5, 1.8], "600 K": [2.0, 2.0, 2.0, 2.2], "900 K": [2.5, 2.5, 2.5, 2.8]}, "seebeck_mass_in_electron_masses": {"300 K": [4.2, 4.2, 4.2, 4.0], "600 K": [3.8, 3.8, 3.7, 3.5], "900 K": [3.2, 3.2, 3.2, 2.9]}, "highest_power_factor_over_relaxation_time_1e10_W_per_m_K2_s": {"300 K": 21, "600 K": 35, "900 K": 37}, "doping_at_that_power_factor_per_cm3": {"300 K": 4e+20, "600 K": 8e+20, "900 K": 1e+21}, "seebeck_coefficient_at_that_power_factor_microvolt_per_K": {"300 K": 164, "600 K": 180, "900 K": 189}, "gap_of_these_bands_eV": 0.5}, "structure": {"cell": {"a": 9.093}, "sites": [["Zr", "12a", 0.375, 0, 0.25], ["Ni", "12b", 0.875, 0, 0.25], ["Sb", "16c", 0.0812, 0.0812, 0.0812]], "relaxed_in": "r²SCAN", "starting_structure": "a measured one from the Crystallography Open Database"}, "ground_state": {"method": "r²SCAN", "program": "dft", "energy_above_hull_meV_per_atom": 16, "magnetic_order": "none"}, "notes_on_the_results": {"notes": ["The undoped crystal's own electrons and holes change the coefficient by 10 μV/K or more up to 10¹⁹ per cm³ at 600 K and up to 10²⁰ at 900 K, and the second set's often at heavier doping and lower temperature too. Those values, of which some even have their sign reversed, hang on the gap, and on giving electrons and holes the same relaxation time. HSE06 gives these bands a gap of 0.55 eV.", "The bands have a gap of 0.50 eV, against a gap of 0.55 eV without spin–orbit coupling.", "Within 0.3 eV of their top, the valence bands have maxima at a point near k = (0.37, 0, 0) (6 valleys), at a point near k = (0.37, 0.07, 0) (one valley, in one spin–orbit branch, 0.10 eV lower), at a point near k = (0.37, 0, 0) (6 valleys, in one spin–orbit branch, 0.10 eV lower) and at N (6 valleys, in one spin–orbit branch, 0.17 eV lower). Here k is in the reciprocal axes of the conventional cell. Valleys with a barrier of under 15 meV between them count as one. Where the coupling parts the spins, a valley that is named for a point may lie beside it.", "The highest power factor is sought among the dopings of 10¹⁷ to 10²¹ per cm³ that give the coefficient the carriers' own sign, and leave the Fermi level within 0.5 eV of the gap. At 900 K it is still rising at one of those limits.", "The remaining notes are on the crystal's structure and ground state.", "Without spin–orbit coupling, a narrow gap in r²SCAN of a compound of Sb, Te, Hg or Tl can be too wide as well as too narrow."]}, "run_times": {"this_property": ["r²SCAN+SOC single point with band energies, 3 runs (20 atoms, 4×4×4 k-mesh): from 53 s (bands at 10 k-points) to 2.8 min (bands at 52 k-points) on 16 vCPUs (Intel Xeon), summing to 4.7 min.", "BoltzTraP2, band interpolation and Boltzmann transport (20 atoms, 38 bands, 77 irreducible k-points): 5 s on 4 vCPUs (AMD EPYC).", "BoltzTraP2, band interpolation and search for valleys (20 atoms, 38 bands, 77 irreducible k-points): 2 s on 4 vCPUs (AMD EPYC).", "Together these used 75 vCPU-minutes."]}}